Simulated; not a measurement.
{"material": "amorphous Sb₁₁Se₈₉", "nominal_atomic_percent": {"Sb": 11.0, "Se": 89.0}, "how_its_cells_were_made": "A learned potential (a NEP) made 4 melts of about 100 atoms. Molecular dynamics on the forces of r²SCAN+rVV10, by our DFT code at Γ and a low cutoff, cooled them from 1200 to 300 K at 14 K/ps, under 0.3 GPa. The same functional and build, without spin, then relaxed each glass's atoms and volume at 0 K. The load was chosen to bring six trial glasses near their measured densities when a learned potential cooled them. So fast a quench leaves more disorder than a real glass has, and keeps some of its melt's bonds. The composition may really crystallise or unmix.", "cell": "Number 2 of 4. One cell's values scatter about the glass's.", "atoms_in_the_cell": {"Sb": 10, "Se": 88}, "structure": {"method": "A quench on DFT's forces, last relaxed in r²SCAN+rVV10 by our DFT code.", "cubic_cell_side_angstrom": 14.734, "positions_angstrom": {"Sb": [[13.18, 0.11, 7.25], [7.88, 4.05, 6.54], [9.54, 6.85, 8.22], [2.07, 1.86, 11.43], [11.05, 11.75, 9.31], [7.15, 1.05, 8.68], [8.44, 6.41, 12.4], [11.8, 13.24, 1.56], [3.58, 13.7, 6.36], [8.16, 6.31, 3.08]], "Se": [[2.31, 4.38, 10.89], [14.43, 11.78, 5.46], [14.71, 9.86, 9.65], [3.16, 0.9, 9.24], [12.32, 14.64, 11.13], [4.38, 1.45, 12.55], [8.76, 1.61, 6.68], [12.92, 10.92, 1.87], [12.15, 3.8, 7.7], [1.06, 1.48, 5.45], [4.26, 4.78, 2.13], [6.89, 9.75, 12.37], [8.99, 13.56, 3.9], [5.13, 5.64, 7.99], [10.73, 6.85, 5.89], [4.08, 2.7, 14.55], [14.08, 14.52, 1.69], [0.29, 8.36, 7.83], [3.03, 13.44, 10.11], [3.57, 5.96, 0.21], [10.95, 4.32, 1.89], [9.18, 10.86, 1.6], [3.28, 11.97, 4.41], [1.14, 12.85, 3.95], [8.65, 8.74, 11.17], [9.06, 1.32, 1.18], [2.29, 5.51, 5.17], [13.05, 12.43, 10.87], [11.66, 7.47, 9.63], [6.04, 7.25, 4.27], [14.45, 4.4, 13.58], [2.26, 7.23, 8.37], [11.44, 5.51, 10.98], [4.84, 8.88, 11.71], [3.37, 14.35, 1.93], [7.29, 5.27, 0.83], [3.34, 1.19, 5.01], [1.79, 9.06, 1.61], [11.05, 4.48, 5.73], [7.1, 0.54, 0.13], [1.9, 11.18, 12.4], [11.32, 13.28, 4.12], [0.94, 2.69, 7.52], [3.84, 8.23, 0.76], [13.73, 1.08, 9.65], [1.53, 8.88, 12.76], [10.91, 13.79, 7.73], [1.42, 12.35, 14.34], [7.09, 7.37, 14.42], [10.94, 6.29, 13.14], [14.35, 4.6, 7.3], [6.43, 5.87, 9.98], [4.06, 10.11, 9.84], [5.42, 3.45, 7.22], [1.85, 8.97, 3.95], [5.77, 9.44, 3.44], [4.98, 13.08, 11.35], [6.52, 12.25, 9.75], [0.01, 4.87, 11.3], [13.03, 7.3, 0.9], [8.3, 13.78, 9.9], [7.39, 10.73, 4.51], [2.35, 4.08, 3.31], [0.65, 7.08, 4.64], [14.17, 8.71, 11.63], [8.62, 9.25, 7.8], [5.61, 4.05, 11.31], [9.95, 9.37, 14.68], [0.07, 12.81, 7.55], [12.12, 10.07, 7.58], [8.59, 1.1, 3.49], [7.34, 4.04, 3.99], [10.17, 10.07, 6.22], [12.33, 6.06, 2.75], [7.08, 11.56, 0.77], [13.42, 10.55, 14.34], [11.26, 10.73, 13.33], [8.75, 2.76, 9.81], [0.3, 6.23, 0.24], [6.16, 13.83, 6.09], [6.56, 11.55, 6.58], [7.64, 13.2, 13.91], [12.06, 2.42, 2.58], [7.65, 2.96, 11.86], [13.35, 1.75, 0.67], [3.72, 12.79, 0.23], [2.37, 1.49, 0.87], [4.04, 8.72, 7.95]]}}, "density": {"method": "The volume that r²SCAN+rVV10 gave in our DFT code, after its own quench.", "known_error": "It wasn't checked against measurements of glasses with Sb or Te.", "g_per_cm3": 4.24}, "thermal_conductivity": {"method": "Calculated by the harmonic theory of Allen and Feldman, in r²SCAN+rVV10 without spin, by our plane-wave PAW DFT code. That relaxed the cell's atoms again at its volume, to 0.003 eV/Å, and found its force constants by perturbation theory, at 300 eV and Γ. They were interpolated to 4×4×4 wavevectors, with the long-ranged forces of the Born charges. A mode's diffusivity sums its couplings to the others by the heat flux, and we gave that sum's delta function a Gaussian's standard deviation of 0.33 meV, which is four spacings of the lower half of the modes. The modes have Bose–Einstein statistics, and the structure is frozen at every temperature. Anharmonicity, the long free paths of sound waves, any electrons' heat and a film's interfaces are left out.", "known_error": "It usually reads low, and it failed its check on changes. For about 35 chalcogenide glasses and films at room temperature, it gave a median of about 0.75 of the measured value, and 0.6 to 1.15 for eight in ten. Most bulk selenides read about 0.7, as did Ge₂Sb₂Te₅, the best-measured film, while one laboratory's films and two Te-rich glasses mostly read high. It followed the changes among bulk Ge–Ga–Se glasses, but among like tellurides it did worse than assuming none. Other temperatures are unchecked, and many such glasses soften or crystallise below 600 K. Those checks were on cells that learned potentials had cooled, and none has tested cells that DFT cooled.", "at_300_k_w_per_m_k": 0.121, "along_x_y_and_z_at_300_k_w_per_m_k": [0.115, 0.138, 0.109], "by_temperature_w_per_m_k": {"100 K": 0.113, "150 K": 0.117, "200 K": 0.119, "250 K": 0.12, "300 K": 0.121, "400 K": 0.121, "500 K": 0.122, "600 K": 0.122}}, "dielectric_response": {"method": "Perturbation theory in r²SCAN+rVV10 by our DFT code, on one shifted k-point, with the ions' part from the harmonic modes at Γ. One soft mode can dominate that part in a cell.", "known_error": "These weren't checked against measurements, and defect levels in a quenched cell's gap can inflate them. In 99 chalcogenide cells the electronic constant was a median 6% above that of a method in VASP, and the static one 9%.", "electronic_dielectric_constant": 7.02, "static_dielectric_constant": 8.73, "mean_born_charges_e": {"Sb": 2.22, "Se": -0.25}}, "run_times": ["r²SCAN+rVV10 relaxation, perturbation theory with a field and Allen–Feldman sums in our DFT code (98 atoms): 1,271 s on 16 vCPUs (Intel Xeon)."]}